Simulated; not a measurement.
{"material": "amorphous SiO₂/largely crystalline HfO₂ with an oxide layer of Eu, at 3.6×10¹⁴ cations/cm²", "family": "thinner and thicker dipole layers between amorphous silica and largely crystalline hafnia", "design": {"dopant": "Eu", "codopant": null, "share": 50, "cations": 4}, "added_cations_1e14_per_cm2": {"Eu": 3.63}, "method": "Learned potentials made this structure. NEP89 quenched the two films, and PET-MAD relaxed them, and then, with every mass set to 25 u, melted the middle of the stack at 5000 K, held it at 3200 K for 4.5 ps, cooled it to 1400 K in 9 ps and then to 100 K, and relaxed it. r²SCAN in VASP at 420 eV (PAW, Γ point, dipole correction) then relaxed it for up to 12 steps, towards 0.12 eV/Å. Atoms tagged 0 stayed where the potentials put them, and those tagged 2 moved as one body. A threshold shift is the vacuum step of a blank, which is the same stack with a layer of HfO₂, less this stack's. The learned potential is poor for open 4f shells, so it melted Y in place of Eu, and only the DFT relaxation tells the two apart. There Eu is trivalent, with its 4f electrons held in the core, so their levels are left out of the gap. Our DFT code has no PAW file of Eu, Gd or Yb with 4f in the core, so VASP calculated these cells. The undoped ones are our DFT code's. The blank's layer has as many cations as this one. What HSE06 adds to the blank is taken from a blank with eight. No cell was tested for whether bonds still join the silica to the hafnia.", "check_against_measurements": "At this dose the method failed its check. With La, Al and Y, mean shifts from the blank were 0.165 V off, where predicting no shift gives 0.166, though the three came out in the measured order. From the stack with no layer, which wasn't the check's zero, they were 0.05 V off. The measured values were interpolated or scaled from other doses, and the other elements and quantities are unchecked at this one. No measured shift was compared for Eu.", "limits": "There is no silicon channel, gate metal or fixed charge, and the layer was put at the interface by hand. The potentials have no explicit long-range electrostatics. PET-MAD's energies favour large dipoles more than r²SCAN's do, so it probably exaggerates differences between layers. The slab's free faces can set its gap. The melt's height is fixed by an assumed volume for each oxide, which the added thickness mostly repeats.", "note": "This is one small glass. Its step scatters from glass to glass by 0.6 to 1.2 V, depending on the layer, so only the mean of many is a prediction. A state's shares are of its weight inside VASP's PAW spheres, and another division would give other shares.", "zero_of_the_shifts": "The blank only adds HfO₂ to HfO₂, which should shift nothing, yet its vacuum step lies 0.21 ± 0.05 V from that of the stack with no layer, for an unknown cause. So the zero of these shifts is unsure by about that much, and those from the blank were mostly more negative than the measured ones.", "threshold_shift_of_all_cells_V": {"mean": -0.26, "standard_error": 0.078, "cells": 127, "mean_from_the_stack_with_no_layer": -0.049}, "r2SCAN": {"vacuum_step_hafnia_less_silica_eV": -0.904, "slab_gap_eV": 4.216, "highest_filled_state_shares": {"O": 0.9, "Si": 0.0, "Hf": 0.04, "Eu": 0.06}, "lowest_empty_state_shares": {"O": 0.16, "Si": 0.01, "Hf": 0.73, "Eu": 0.1}, "threshold_shift_V": -0.708, "largest_force_left_eV_per_angstrom": 0.068, "dopants": {"Eu": {"effective_coordination_number": 4.86, "oxygen_bond_angstrom": 2.278, "share_of_its_oxygens_on_Si": 0.47, "share_of_its_oxygens_on_Hf": 0.6}}, "Si_O_Si_bridges": 45, "oxygens_on_one_Si": 6, "O_O_bonds": 0}, "structure_from_the_learned_potentials": {"cell_angstrom": [10.5, 10.5, 28.0], "elements": "O O O O O O Si O O O O Si O Si O O O O O O Si Si O O O Si O O Si Si O O Si O O O Si Si O O O Si O Si O Si O O O O O Si Si Si O O Si Si O Si O Si O Si O O O Si O O O Si O Hf Hf O O Hf O Hf Hf O O Hf O O Hf O O O O O Hf Hf Hf O O O O O O Hf O Hf O O O Hf O Hf O Hf Hf Hf O O Hf O O O O O O Hf O O O O O O O O Hf O O O Hf Hf O O Hf Hf O O Eu O O Eu O Eu O Eu O O", "tags": "0111001010010010101010111001010000101100101101000110011100100100110111011222112211222222211111112221222212221112211111212111122211211221212221111111111111", "positions_angstrom": [[5.513, 0.102, 5.648], [9.822, 0.743, 10.07], [10.432, 6.586, 12.248], [6.219, 7.067, 10.418], [1.048, 9.253, 6.412], [4.401, 6.578, 8.536], [4.345, 3.345, 9.79], [0.268, 1.223, 5.607], [6.232, 1.143, 12.924], [9.171, 1.807, 7.593], [7.974, 6.078, 5.479], [7.071, 2.396, 13.765], [6.774, 4.021, 6.457], [9.333, 6.546, 8.221], [3.527, 4.837, 16.696], [2.059, 8.61, 8.725], [8.217, 10.464, 11.982], [5.366, 3.629, 8.539], [9.315, 6.499, 9.83], [2.837, 3.448, 9.099], [5.117, 7.688, 9.438], [8.251, 4.642, 6.258], [4.784, 4.382, 11.001], [8.027, 7.21, 12.164], [6.054, 2.611, 15.063], [6.03, 10.327, 8.662], [4.247, 4.987, 6.494], [6.304, 0.116, 10.248], [10.263, 1.562, 8.746], [2.544, 8.851, 10.226], [8.074, 7.434, 7.666], [4.642, 2.486, 6.24], [9.298, 1.867, 5.973], [9.106, 3.44, 5.536], [9.811, 8.778, 10.911], [2.879, 0.58, 6.147], [6.629, 10.446, 11.865], [1.484, 6.265, 11.765], [4.71, 0.629, 8.121], [7.489, 8.835, 5.552], [3.226, 0.963, 12.88], [4.408, 0.924, 6.532], [1.812, 7.747, 11.144], [2.914, 1.257, 11.358], [7.22, 0.104, 7.609], [5.358, 4.586, 12.534], [5.75, 8.758, 8.425], [9.016, 5.047, 7.647], [2.831, 7.26, 6.591], [1.757, 2.431, 11.274], [2.35, 10.387, 10.65], [1.318, 0.357, 6.528], [1.547, 7.996, 7.318], [1.53, 3.526, 10.084], [4.268, 4.215, 13.671], [1.446, 5.03, 10.715], [7.268, 7.373, 6.232], [4.265, 6.544, 6.914], [6.066, 8.959, 12.358], [5.257, 3.793, 6.926], [1.049, 0.831, 8.064], [6.44, 7.408, 11.988], [5.643, 7.14, 6.272], [7.098, 10.354, 5.997], [4.215, 1.898, 10.56], [4.104, 8.494, 10.387], [0.276, 7.023, 7.6], [9.703, 10.33, 11.412], [6.717, 3.717, 12.791], [0.227, 3.058, 9.258], [8.124, 0.929, 5.335], [9.343, 7.272, 11.242], [2.077, 1.926, 18.514], [0.401, 1.838, 22.234], [0.402, 7.093, 22.232], [5.654, 2.991, 22.656], [7.277, 9.923, 17.006], [5.884, 3.199, 17.147], [9.155, 8.242, 22.657], [9.152, 9.678, 21.129], [0.377, 0.627, 18.533], [9.045, 9.898, 18.973], [2.146, 8.24, 22.659], [7.401, 7.094, 22.238], [7.401, 0.589, 20.648], [3.901, 0.588, 20.646], [2.152, 4.427, 21.136], [5.652, 8.242, 22.665], [9.152, 5.8, 22.606], [5.566, 4.657, 18.729], [3.991, 2.267, 16.836], [1.613, 10.125, 15.179], [5.654, 8.63, 17.45], [2.239, 8.885, 16.804], [7.445, 0.743, 18.579], [9.465, 8.595, 15.128], [7.405, 3.315, 20.841], [3.902, 5.84, 20.651], [0.405, 5.831, 20.653], [4.022, 9.978, 16.967], [0.403, 3.306, 20.844], [3.901, 7.091, 22.237], [5.649, 0.551, 22.603], [2.15, 9.676, 21.127], [0.341, 9.493, 17.322], [0.401, 8.555, 20.834], [2.154, 5.798, 22.607], [5.653, 4.431, 21.132], [2.054, 7.19, 18.223], [3.873, 0.837, 18.498], [1.881, 7.477, 15.423], [5.651, 9.679, 21.133], [9.155, 4.429, 21.135], [7.381, 6.02, 18.434], [7.221, 7.401, 16.931], [9.344, 7.077, 18.222], [2.07, 3.332, 17.05], [5.676, 1.915, 18.699], [2.15, 2.988, 22.664], [7.514, 4.588, 17.017], [3.902, 3.314, 20.846], [0.092, 1.91, 16.806], [2.221, 4.684, 18.978], [3.854, 6.034, 18.39], [4.211, 7.392, 16.668], [9.15, 0.548, 22.601], [3.902, 8.562, 20.848], [0.401, 0.581, 20.649], [9.131, 4.685, 19.048], [9.224, 1.935, 18.965], [7.4, 5.841, 20.653], [1.92, 2.819, 15.095], [8.932, 8.683, 16.987], [9.152, 2.99, 22.661], [5.65, 5.8, 22.605], [5.581, 7.174, 18.854], [7.402, 1.845, 22.23], [0.489, 5.956, 18.566], [7.401, 8.562, 20.846], [2.15, 0.546, 22.6], [3.9, 1.841, 22.232], [9.17, 3.312, 17.508], [2.24, 9.965, 18.948], [0.366, 4.566, 17.078], [3.522, 6.113, 14.862], [5.613, 6.248, 12.825], [8.617, 2.156, 14.108], [0.288, 1.37, 14.578], [2.338, 6.168, 13.078], [3.92, 2.133, 14.489], [0.177, 0.023, 12.688], [0.685, 8.532, 13.939], [5.638, 9.926, 19.036], [7.583, 2.106, 17.077]]}, "structure_after_r2SCAN": {"cell_angstrom": [10.5, 10.5, 28.0], "elements": "O O O O O O Si O O O O Si O Si O O O O O O Si Si O O O Si O O Si Si O O Si O O O Si Si O O O Si O Si O Si O O O O O Si Si Si O O Si Si O Si O Si O Si O O O Si O O O Si O Hf Hf O O Hf O Hf Hf O O Hf O O Hf O O O O O Hf Hf Hf O O O O O O Hf O Hf O O O Hf O Hf O Hf Hf Hf O O Hf O O O O O O Hf O O O O O O O O Hf O O O Hf Hf O O Hf Hf O O Eu O O Eu O Eu O Eu O O", "tags": "0111001010010010101010111001010000101100101101000110011100100100110111011222112211222222211111112221222212221112211111212111122211211221212221111111111111", "positions_angstrom": [[5.513, 0.102, 5.648], [9.78, 0.713, 10.022], [10.43, 6.532, 12.173], [6.224, 7.084, 10.414], [1.048, 9.253, 6.412], [4.401, 6.578, 8.536], [4.345, 3.36, 9.776], [0.268, 1.223, 5.607], [6.232, 1.152, 12.881], [9.171, 1.807, 7.593], [7.974, 6.078, 5.479], [7.161, 2.429, 13.64], [6.774, 4.021, 6.457], [9.333, 6.546, 8.221], [3.719, 4.622, 16.577], [2.059, 8.61, 8.725], [8.224, 10.453, 11.975], [5.366, 3.629, 8.539], [9.271, 6.432, 9.818], [2.837, 3.448, 9.099], [5.111, 7.691, 9.44], [8.251, 4.642, 6.258], [4.81, 4.444, 10.913], [8.013, 7.149, 12.175], [6.177, 2.664, 14.941], [6.03, 10.327, 8.662], [4.247, 4.987, 6.494], [6.303, 0.113, 10.243], [10.263, 1.562, 8.746], [2.538, 8.886, 10.212], [8.074, 7.434, 7.666], [4.642, 2.486, 6.24], [9.298, 1.867, 5.973], [9.106, 3.44, 5.536], [9.702, 8.723, 10.82], [2.879, 0.58, 6.147], [6.642, 10.435, 11.849], [1.474, 6.271, 11.646], [4.71, 0.629, 8.121], [7.489, 8.835, 5.552], [3.105, 0.843, 12.801], [4.408, 0.924, 6.532], [1.755, 7.829, 11.157], [2.883, 1.272, 11.298], [7.22, 0.104, 7.609], [5.409, 4.549, 12.431], [5.75, 8.758, 8.425], [9.016, 5.047, 7.647], [2.831, 7.26, 6.591], [1.748, 2.474, 11.255], [2.361, 10.447, 10.501], [1.318, 0.357, 6.528], [1.547, 7.996, 7.318], [1.514, 3.548, 10.042], [4.327, 4.058, 13.509], [1.415, 5.089, 10.55], [7.268, 7.373, 6.232], [4.265, 6.544, 6.914], [6.081, 8.951, 12.356], [5.257, 3.793, 6.926], [1.049, 0.831, 8.064], [6.436, 7.39, 11.992], [5.643, 7.14, 6.272], [7.098, 10.354, 5.997], [4.221, 1.937, 10.588], [4.085, 8.477, 10.398], [0.276, 7.023, 7.6], [9.677, 10.27, 11.338], [6.801, 3.718, 12.625], [0.212, 3.057, 9.241], [8.124, 0.929, 5.335], [9.3, 7.215, 11.219], [2.168, 1.679, 18.304], [0.494, 1.591, 21.967], [0.494, 6.846, 21.965], [5.747, 2.744, 22.388], [7.367, 9.736, 16.764], [5.971, 3.054, 17.028], [9.248, 7.996, 22.39], [9.245, 9.431, 20.861], [0.465, 0.421, 18.28], [9.125, 9.677, 18.716], [2.239, 7.994, 22.391], [7.494, 6.847, 21.97], [7.494, 0.342, 20.38], [3.994, 0.342, 20.378], [2.244, 4.18, 20.868], [5.745, 7.995, 22.397], [9.245, 5.553, 22.338], [5.687, 4.452, 18.575], [4.1, 2.085, 16.704], [1.775, 10.006, 15.057], [5.762, 8.433, 17.221], [2.354, 8.724, 16.641], [7.536, 0.54, 18.334], [9.512, 8.461, 14.914], [7.498, 3.068, 20.574], [3.994, 5.593, 20.383], [0.497, 5.584, 20.385], [4.162, 9.808, 16.723], [0.496, 3.059, 20.576], [3.994, 6.844, 21.969], [5.741, 0.304, 22.335], [2.243, 9.429, 20.86], [0.428, 9.271, 17.113], [0.494, 8.308, 20.567], [2.247, 5.551, 22.34], [5.746, 4.184, 20.864], [2.156, 6.959, 18.048], [3.991, 0.624, 18.272], [1.912, 7.303, 15.31], [5.744, 9.432, 20.866], [9.248, 4.182, 20.867], [7.505, 5.833, 18.209], [7.324, 7.212, 16.712], [9.444, 6.863, 17.978], [2.2, 3.163, 16.934], [5.78, 1.694, 18.513], [2.242, 2.741, 22.396], [7.608, 4.412, 16.821], [3.995, 3.067, 20.579], [0.203, 1.724, 16.592], [2.303, 4.45, 18.738], [3.956, 5.865, 18.212], [4.266, 7.234, 16.509], [9.243, 0.301, 22.334], [3.995, 8.315, 20.58], [0.494, 0.335, 20.382], [9.24, 4.464, 18.799], [9.326, 1.71, 18.708], [7.493, 5.594, 20.386], [2.092, 2.777, 14.956], [9.013, 8.492, 16.77], [9.245, 2.743, 22.393], [5.742, 5.553, 22.338], [5.698, 6.967, 18.615], [7.495, 1.598, 21.963], [0.575, 5.749, 18.326], [7.494, 8.316, 20.579], [2.243, 0.299, 22.332], [3.993, 1.594, 21.964], [9.262, 3.103, 17.269], [2.358, 9.726, 18.675], [0.475, 4.364, 16.853], [3.577, 5.926, 14.728], [5.604, 6.21, 12.798], [8.708, 2.17, 13.927], [0.475, 1.339, 14.348], [2.382, 6.092, 12.902], [4.083, 1.934, 14.379], [0.242, -0.064, 12.524], [0.8, 8.418, 13.77], [5.739, 9.703, 18.791], [7.655, 1.936, 16.882]]}, "run_times": ["melt and quench of 2 cells with the learned potential PET-MAD, 64 runs (154 atoms): 1,886 to 5,614 s each on 4 vCPUs (AMD EPYC, Intel Xeon).", "r²SCAN relaxation in VASP, 127 runs (154 atoms): 874 to 3,984 s each on 16 vCPUs (AMD EPYC, Intel Xeon).", "HSE06 single point in VASP, 4 runs (154 atoms): 1,485 to 1,872 s each on 16 vCPUs (AMD EPYC, Intel Xeon)."]}